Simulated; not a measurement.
{"formula": "MnPt3Al", "space_group": "C2/c", "property": "electric field gradients and quadrupole couplings", "method": {"name": "r²SCAN", "program": "dft", "known_error": "These runs use the DFT code's usual PAW data, as the ground state did."}, "notes": ["The gradients are for atoms at rest. Vzz is the tensor's principal value of largest size. A coupling is the size of eQVzz/h, for the isotope's tabulated quadrupole moment Q (Stone, IAEA, INDC(NDS)-0833, 2021). A site's number counts its element's sites in the structure's order.", "Spin–orbit coupling is left out, which can move the gradients at and beside Pt. In our tests it moved some heavy elements' by next to nothing, and Bi's in Bi₂Se₃ by over half.", "The gradients are those of the magnetic state, whose order, uneven filling of the orbitals or slight distortion can give a site a gradient or an asymmetry that the structure's symmetry forbids. Where it makes a site's atoms differ, the largest is given. An NQR line leaves out the hyperfine field of that order, which would split it.", "The remaining notes are on the crystal's structure and ground state.", "r²SCAN can give a metal moments that are too large, or that the real one lacks, and can choose the wrong order."], "caution": "Some of these results are doubtful; see the notes after them.", "structure": {"cell": {"a": 4.491, "b": 14.935, "c": 4.495, "beta": 102.05}, "sites": [["Mn", "4e", 0, 0.1487, 0.25], ["Pt", "4e", 0, 0.5607, 0.25], ["Pt", "4e", 0, 0.7501, 0.25], ["Pt", "4e", 0, 0.9402, 0.25], ["Al", "4e", 0, 0.3538, 0.25]], "relaxed_in": "r²SCAN", "starting_structure": "a calculated one from the Alexandria database"}, "values": {"sites": {"Mn": {"Vzz_1e21_V_per_m2": -2.0, "asymmetry": 0.26, "isotope": "55Mn", "quadrupole_coupling_size_MHz": 16.0, "highest_NQR_line_MHz": 4.73}, "Pt1": {"Vzz_1e21_V_per_m2": 9.86, "asymmetry": 0.09, "Vzz_axis": "at 48° to its shortest bond (to Al)"}, "Pt2": {"Vzz_1e21_V_per_m2": 17.8, "asymmetry": 0.01, "Vzz_axis": "at 49° to its shortest bond (to Mn)"}, "Pt3": {"Vzz_1e21_V_per_m2": 10.9, "asymmetry": 0.34, "Vzz_axis": "at 48° to its shortest bond (to Al)"}, "Al": {"Vzz_1e21_V_per_m2": -0.9, "asymmetry": 0.82, "isotope": "27Al", "quadrupole_coupling_size_MHz": 3.19, "highest_NQR_line_MHz": 0.868}}}, "ground_state": {"method": "r²SCAN", "program": "dft", "energy_above_hull_meV_per_atom": 71, "magnetic_order": "antiferromagnetic"}, "notes_on_the_results": {"notes": ["By Löwdin's projections in the DFT code, Pt1's d orbitals hold 9.08 electrons, and dxy + dx²−y² − (dxz + dyz)/2 − dz² is −0.05, with z along the axis of Vzz; Pt2's d orbitals hold 9.10 electrons, and dxy + dx²−y² − (dxz + dyz)/2 − dz² is −0.05, with z along the axis of Vzz; Pt3's d orbitals hold 9.08 electrons, and dxy + dx²−y² − (dxz + dyz)/2 − dz² is −0.04, with z along the axis of Vzz. These counts move charge from anions to cations, so they compare only between sites with like neighbours, and to about 0.03 electron. A positive imbalance makes Vzz more positive, but uneven p orbitals, which aren't counted, often outweigh it.", "The gradient at Pt1, Pt2 and Pt3 is what is left of large parts that cancel.", "At Mn and Al, a coarser mesh of k-points may change the gradient by up to a quarter, or by 0.04 × 10²¹ V/m² where it is small.", "We haven't compared a gradient at Pt1, Pt2 and Pt3 with measurement, so the known error doesn't cover it.", "Where the asymmetry is near 1, Vzz's sign and axis say little.", "The remaining notes are on the crystal's structure and ground state.", "A non-collinear magnetic order, of which none was calculated, is likely to be lower.", "In its magnetic order, a distortion strains the crystal by up to 0.3%, which is averaged out in the structure that is given."]}, "run_times": {"this_property": ["r²SCAN single point with electric field gradients (20 atoms, 693 k-points, spin-polarised): 3.1 min on 60 vCPUs (Intel Xeon).", "r²SCAN single point with electric field gradients on a coarser k-mesh as a check (20 atoms, 315 k-points, spin-polarised): 4.0 min on 16 vCPUs (Intel Xeon).", "r²SCAN single point (20 atoms, 315 k-points, spin-polarised): 5.6 min on 16 vCPUs (Intel Xeon).", "Together these used 5.6 vCPU-hours."]}}